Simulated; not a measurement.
{"formula": "La2MgPtO6", "space_group": "P2_1/c", "property": "point defect", "of": {"defect": "La on Pt's site"}, "method": {"name": "HSE06 supercell at one k-point, with the atoms held where r²SCAN left them after a search in PBEsol, and corrected for its size", "program": "VASP 6.6.1, with our DFT code for the band gap and the permittivities, and pydefect 0.10.1 for the correction", "known_error": "This sort of defect wasn't checked systematically, but donors' levels deeper than 0.1 eV were 0.3 eV from measured ones on average, and anion vacancies' 0.5 eV; it binds localised holes less deeply than our study in r²SCAN, by up to 2 eV in the widest gaps."}, "notes": ["Charges from +1 to −1 were calculated, in a supercell of 80 atoms whose images lie 11.2 Å apart. There, at one mean-value k-point, away from Γ, VASP relaxed ten defect structures with PBEsol, and then, with r²SCAN, the best at each charge that the defect held. A relaxation stops, often at its first step in the second functional, once it is predicted to gain under 4 meV more in the first or 8 meV in the second, and that gain is counted. One that runs out of steps may have up to 50 meV left. The size correction (after Kumagai and Oba) uses a static permittivity of 18.6 to 19.2 by axis.", "Where La has a partly filled d or f shell, its levels are less sure, since its structures and spins come from semilocal functionals, and a hybrid too can misplace such a shell.", "Only the nearest neighbours are listed, so longer bonds may be left out.", "In such a compound of Pt, HSE06's gap may be too wide as well as too narrow, and the levels' depths err with it.", "The remaining notes are on the crystal's structure and ground state.", "In our tests on compounds of Rh, Ir, Pd, Pt or Au with oxygen or a halogen, the gap in r²SCAN was typically 30 to 50% narrower than HSE06's, which may itself be too wide."], "caution": "Some of these results are doubtful; see the notes after them.", "values": {"host_band_gap_eV": 3.9, "stable_charges": [0, -1], "further_charges_may_be_stable": true, "transition_levels": [{"charges": "0/-1", "above_valence_band_eV": null, "below_conduction_band_eV": null}]}, "structure": {"cell": {"a": 5.589, "b": 5.642, "c": 9.692, "beta": 125.23}, "sites": [["La", "4e", 0.2589, 0.0414, 0.7498], ["Mg", "2a", 0, 0, 0], ["Pt", "2d", 0.5, 0, 0.5], ["O", "4e", 0.1695, 0.0187, 0.2519], ["O", "4e", 0.2567, 0.7087, 0.0443], ["O", "4e", 0.3372, 0.2129, 0.0446]], "relaxed_in": "r²SCAN", "starting_structure": "a calculated one from the Open Quantum Materials Database"}, "ground_state": {"method": "r²SCAN", "program": "our DFT code", "energy_above_hull_meV_per_atom": 0, "magnetic_order": "none"}, "notes_on_the_results": {"notes": ["VASP then ran HSE06 on two of the defect's structures and on the perfect cell, with the atoms held. Those are the states that were stable in r²SCAN or might become so, with any other spin that lay lowest in PBEsol but that neither of the two could hold, and the hybrid hasn't tested any other charge. The valence-band top is the perfect cell's highest level, moved by r²SCAN's step from its k-point to the true top, and the gap of 3.9 eV is HSE06's by our DFT code. These values leave out spin–orbit coupling, which narrows the ground state's gap by 0.09 eV.", "A carrier is widely spread in the hybrid. In so small a cell its exchange with itself and the size correction then make its level too deep, so that isn't settled. In our tests such acceptors came out 0.15 to 0.35 eV deeper than measured.", "As the Fermi level rises through the gap, the defect's charge goes from 0 to −1. (0/−1) isn't settled, and came out 0.31 eV above the valence-band top and 3.59 eV below the conduction-band bottom. No positive state was found to be stable in the gap (but no starting structure put a second hole into the first one's distortion).", "Counting from the valence-band top, the study from r²SCAN's energies, in the same gap, has (0/−1) at 0.60 eV. That study's energy at a charge of 0 isn't plain r²SCAN's, whose self-interaction tends to spread a carrier. The trapped hole's energy is taken from its orbital, as calculated in the same structure without that carrier.", "At a charge of −1, it has 6 O at 2.28 to 2.30 Å, where Pt had 6 O at 2.02 Å. At a charge of 0, with one unpaired electron and 58% of the atoms' spin on one Pt and one O, it has 6 O at 2.28 to 2.31 Å, where Pt had 6 O at 2.02 Å.", "At a charge of 0 a carrier has a wide orbital, which in so small a cell gains up to 0.13 eV too much by exchange with itself, so it may be bound that much less. With self-interaction taken out, the study in r²SCAN traps a hole 0.60 eV from the valence-band top, at a charge of 0. Methods can differ by half an eV or more on such a carrier, even on one structure."]}, "run_times": {"this_property": ["Our DFT code, r²SCAN single point (20 atoms, 36 k-points): 13 s on 4 vCPUs (AMD EPYC).", "Our DFT code, HSE06 single point with band energies (20 atoms, 32 k-points, bands at 1 k-point): 1.9 min on 16 vCPUs (AMD EPYC).", "Our DFT code, r²SCAN single point with band energies (20 atoms, 72 k-points, bands at 4 k-points): 22 s on 4 vCPUs (AMD EPYC).", "Our DFT code, r²SCAN DFPT Γ-point phonons, permittivity and Born charges with their ground state (20 atoms, 75 k-points, further k-points of its own for the field's response): 63 s on 16 vCPUs (AMD EPYC).", "pydefect, finite-size charge corrections, 18 runs: 2 to 4 s each on 4 vCPUs (Intel Xeon), summing to 41 s.", "Its runs, timed or not, include those on the perfect crystal, and the semilocal search for the defect's structures."]}}